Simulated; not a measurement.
{"formula": "K3TeF", "space_group": "Pm-3m", "property": "effective masses", "method": {"name": "r²SCAN+rVV10 without spin–orbit coupling or phonons, as the bare bands' conductivity masses, averaged over each edge's carriers at 300 K", "program": "The DFT code and BoltzTraP2 26.3.1", "known_error": "In our tests against HSE06 with spin–orbit coupling, r²SCAN's mean masses were 8% off for the electrons of 12 semiconductors and 13% off for the holes of nine, which were mostly too light."}, "notes": ["The distance to the next band is the least at one k-point, among the states within 0.1 eV of the edge.", "Spin–orbit coupling on its heavy atoms can change the masses markedly.", "Spin–orbit coupling splits a degenerate valence top, and in our tests on nine cubic crystals made the holes' density-of-states mass 1.8 times lighter.", "The remaining notes are on the crystal's structure and ground state.", "The gap in r²SCAN+rVV10 is typically 20 to 30% too narrow, by our tests.", "With spin–orbit coupling a gap in r²SCAN+rVV10 is usually too narrow, so it needn't be nearer the real one than the gap without."], "structure": {"cell": {"a": 5.212}, "sites": [["K", "3c", 0, 0.5, 0.5], ["Te", "1a", 0, 0, 0], ["F", "1b", 0.5, 0.5, 0.5]], "relaxed_in": "r²SCAN+rVV10", "starting_structure": "a calculated one from the Open Quantum Materials Database"}, "values": {"electron_mass_mₑ": 0.31, "electron_density_of_states_mass_mₑ": 0.3, "effective_density_of_conduction_states_at_300_K_per_cm3": 4e+18, "conduction_bottom_at": "Γ", "distance_to_the_next_conduction_band_eV": 0.57, "hole_mass_mₑ": 1.3, "hole_density_of_states_mass_mₑ": 3.5, "effective_density_of_valence_states_at_300_K_per_cm3": 1.6e+20, "valence_top_at": "Γ", "distance_to_the_next_valence_band_eV": 0.0}, "ground_state": {"method": "r²SCAN+rVV10", "program": "dft", "energy_above_hull_meV_per_atom": 0, "magnetic_order": "none"}, "notes_on_the_results": {"notes": ["Three bands meet at the valence top, to within 5 meV."]}, "run_times": {"this_property": ["r²SCAN+rVV10 single point with band energies, 5 runs (5 atoms, 54 k-points): from 3 s (bands at 81 k-points) to 5 s (bands at 162 k-points) on 4 vCPUs (AMD EPYC), summing to 19 s.", "r²SCAN+rVV10 single point with band energies, 2 runs (5 atoms, 54 k-points, bands at 320 k-points): 6 s each on 16 vCPUs.", "BoltzTraP2, band interpolation and Boltzmann transport (5 atoms, 4 bands, 341 irreducible k-points): 11 s on 4 vCPUs (Intel Xeon).", "Together these used 5.2 vCPU-minutes."]}}